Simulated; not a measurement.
{"formula": "LiTl2Np3O12", "space_group": "R-3m", "property": "refractive index and optical absorption", "method": {"name": "r²SCAN by independent particles, moved to HSE06's gap, without excitons, local fields, phonons or spin–orbit coupling", "program": "dft", "known_error": "In our tests on 54 crystals with direct gaps over 1.2 eV, it missed the refractive index measured below the gap by 3% on average, while Abbe numbers were about a quarter too high, and absorption near the edge was often only half the measured."}, "notes": ["The onsets share the error of HSE06's gap. In our three tests on gaps that end in an empty f level, HSE06 without spin–orbit coupling lay 0 to 1.1 eV above the measured optical gap.", "The remaining notes are on the crystal's structure and ground state.", "The ground state's two gaps alone don't show whether spin–orbit coupling has inverted the bands.", "Where empty 5f levels set the gap, that in r²SCAN can be far narrower than a hybrid functional's, and we haven't tested it against measurement.", "With spin–orbit coupling a gap in r²SCAN is usually too narrow, unless the bands are inverted, so it needn't be nearer the real one than the gap without."], "caution": "Some of these results are doubtful; see the notes after them.", "values": {"refractive_index_at_long_wavelengths": 2.18, "electronic_permittivity": 4.75, "refractive_index_at_589_nm": 2.31, "refractive_index_at_589_nm_by_polarisation": {"across c": 2.38, "along c": 2.16}, "birefringence_at_long_wavelengths": 0.122, "birefringence_at_589_nm": 0.219, "abbe_number": null, "onset_of_direct_absorption_at_1_per_μm_eV": 3.12, "onset_above_band_gap_eV": 0.51, "onset_of_direct_absorption_at_10_per_μm_eV": 3.22, "direct_absorption_at_589_nm_per_μm": 0, "efficiency_of_an_ideal_solar_cell_0.5_μm_thick_by_direct_absorption_percent": 3.8}, "structure": {"cell": {"a": 7.844, "c": 17.142}, "sites": [["Li", "3a", 0, 0, 0], ["Tl", "6c", 0, 0, 0.39], ["Np", "9d", 0.5, 0, 0.5], ["O", "18h", 0.1263, 0.8737, 0.9335], ["O", "18h", 0.1326, 0.8674, 0.1941]], "relaxed_in": "r²SCAN", "starting_structure": "a calculated one from the Alexandria database"}, "ground_state": {"method": "r²SCAN", "program": "dft", "energy_above_hull_meV_per_atom": 87, "magnetic_order": "none"}, "notes_on_the_results": {"notes": ["Every transition is moved up by 1.52 eV, which makes the least direct gap 2.60 eV, as in HSE06. That is also its band gap.", "The transition across r²SCAN's least direct gap, at Γ, is forbidden or nearly so: its Kane energy 2|p|²/m is under 0.01 eV. The first transition at that point whose mean Kane energy is 1 eV or more lies 2.14 eV higher.", "Direct absorption that is under 1 per μm, but can still matter in a thick piece, begins at the least direct gap of 2.60 eV.", "Some polarisation reaches 1 per μm at 3.08 eV, and at 3.43 eV all of them do, a spread of 0.36 eV. By axis, it is first reached at 3.08 eV across c and 3.43 eV along c.", "Up to 10 eV, the mean ε₂, smoothed by 0.1 eV, has peaks of 5.3 at 3.9 eV, 4.4 at 7.0 eV and 5.2 at 8.6 eV.", "The mean index rises by 0.1260 from 656 to 486 nm, for an Abbe number of 10.4, which doesn't count, since the crystal absorbs at or near those wavelengths.", "Sunlight (AM1.5G) offers 5.0 mA/cm² above the band gap of 2.60 eV, of which a film 500 nm thick on a mirror, with no reflection at its front, absorbs 1.8. With only the radiative loss of a perfect absorber with that gap, a film's efficiency would be 3.8%. That is as uncertain as the absorption near the edge.", "The shift exceeds the gap that it corrects, so the strength of the absorption near the edge is uncertain. With an empty 5f shell, the real absorption can begin far under HSE06's gap. UO₃'s begins about 1 eV under it (Wei et al., Chem. Sci. 16, 6744, 2025), and uranyl salts absorb from 2.5 eV (Skrodzki et al., Sci. Rep. 8, 11629, 2018), though our HSE06 gives UO₂F₂ a gap of 5.0 eV. If p, d or f levels of Tl and Np form a band edge, spin–orbit coupling mixes them, which can brighten a weak or forbidden transition, though not one that parity forbids, and can shrink the spread between polarisations. r²SCAN misplaces the f levels of Np, so the transitions from or to them are unreliable.", "Spin–orbit coupling, which is left out, narrows the least direct gap by 0.42 eV, and may move the onsets by as much. A solar cell's efficiency could be far from this one."]}, "run_times": {"this_property": ["HSE06 single point (18 atoms, 4×4×4 k-mesh): 69 s on 16 vCPUs (Intel Xeon).", "r²SCAN single point with independent-particle optics, 2 runs (18 atoms, 4×4×4 k-mesh): 32 s (1 k-point for the optics, 61 empty bands) and 9.0 min (98 empty bands, k·p interpolation between the k-points) on 4 vCPUs (Intel Xeon).", "Together these used 56 vCPU-minutes."]}}